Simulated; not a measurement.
{"formula": "Ba2Co(OH)6", "space_group": "P2_1/c", "property": "magnetic ground state among collinear orders", "method": {"name": "r²SCAN+U (U = 2.3 eV on Co)", "program": "dft", "known_error": "On oxides and halides with a U in our tests, it told rightly whether a magnet has a net moment or is an antiferromagnet in 158 of 184, missed measured ordered moments by 0.3 μB on average, and gave an order to 10 of 11 that really have none. Its competing phases and elements may have used one too. Put on one zero, their energies agreed within 0.13 meV per atom in nine of ten, but about one magnetic run in fifty ended in another state."}, "notes": ["The moments are spins alone, and a site's is that within a sphere whose radius is about 0.4 of its atom's shortest bond.", "In our tests on oxides, the gap in r²SCAN with a U missed measured ones by 0.5 eV on average, and was about as often too wide as too narrow."], "caution": "Some of these results are doubtful; see the notes after them.", "values": {"magnetic_order": "antiferromagnetic", "kind_of_order_is_decided_in_this_method": true, "net_moment_μB_per_formula_unit": 0.0, "site_moments_μB": {"Co": [2.61, -2.61]}, "list_of_orders": [{"order": "the ground state's order (spins opposed in none of the Co–Co pairs at 5.98 Å, all at 6.06 Å and none at 6.30 Å)", "energy_meV_per_magnetic_atom": -1.2}, {"order": "spins opposed in all of the Co–Co pairs at 5.98 Å, half at 6.06 Å and all at 6.30 Å", "energy_meV_per_magnetic_atom": -0.9}, {"order": "spins opposed in all of the Co–Co pairs at 5.98 Å, all at 6.06 Å and none at 6.30 Å", "energy_meV_per_magnetic_atom": -0.8}, {"order": "spins opposed in none of the Co–Co pairs at 5.98 Å, half at 6.06 Å and all at 6.30 Å", "energy_meV_per_magnetic_atom": -0.8}, {"order": "parallel spins", "energy_meV_per_magnetic_atom": 0}]}, "structure": {"cell": {"a": 5.984, "b": 6.295, "c": 10.349, "beta": 124.94}, "sites": [["Ba", "4e", 0.2694, 0.0602, 0.7474], ["Co", "2a", 0, 0, 0], ["O", "4e", 0.1645, 0.0137, 0.2433], ["O", "4e", 0.2184, 0.7263, 0.0352], ["O", "4e", 0.3499, 0.2111, 0.0425], ["H", "4e", 0.2739, 0.1733, 0.4675], ["H", "4e", 0.3217, 0.5753, 0.8114], ["H", "4e", 0.3106, 0.7219, 0.9832]], "relaxed_in": "r²SCAN+U (U = 2.3 eV on Co)", "starting_structure": "a measured one from the Crystallography Open Database"}, "ground_state": {"method": "r²SCAN+U", "program": "dft", "energy_above_hull_meV_per_atom": 0}, "notes_on_the_results": {"notes": ["By their coarse meshes of k-points, the list's energies can be several meV off.", "Spins are parallel out to 5.98 Å, and opposed in all of the Co–Co pairs at 6.06 Å and in all at 6.08 Å. The spins form alternating (001) layers, 4.2 Å apart.", "This is the lowest state found from nine collinear starts. The list's distances and energies, per Co, are from rougher runs with fewer k-points, on the structure relaxed from parallel spins. With the full k-points, and relaxed only where that promised a gain, this state lies 1.2 meV per Co below parallel spins. Relaxing this order promised next to no gain, so its structure is the one to which the parallel start relaxed. The list leaves out further states, from −0.7 up.", "The electrons with a U may settle in several states, and this is the lowest that a search found in this cell."]}}